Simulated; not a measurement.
{"formula": "Mg14AgAl", "space_group": "P4/mmm", "property": "Bader charges", "method": {"name": "r²SCAN, with Bader's analysis of the density", "program": "our DFT code", "known_error": "In our tests on over 100 crystals, our DFT code's and VASP's mean charges of an element differed by 0.01 e in the median, and by about 0.3 e at most, in perchlorates, where our DFT code's match a calculation with all the electrons."}, "notes": ["Sites are numbered by element in the order of the structure's list, and are given only where an element's atoms differ by 0.05 e or more.", "A Bader charge is not an oxidation state: in a salt it's usually smaller, and in an alloy it also counts how the atoms share the space.", "Our own script averages the atoms' charges, and gives any maximum of the density on a bond between two like atoms of a non-metal or metalloid to those atoms.", "Electrons between the atoms, as in an electride, count as an atom's unless the density has a maximum there."], "values": {"mean_charges_e": {"Mg": 0.56, "Ag": -3.75, "Al": -4.14}, "charges_of_unlike_sites_e": {"Mg1": -0.41, "Mg2": -0.18, "Mg3": 0.99, "Mg4": 0.22, "Mg5": 0.76}, "mean_basin_volumes_Å3": {"Mg": 16.6, "Ag": 53.0, "Al": 58.3}}, "structure": {"cell": {"a": 6.331, "c": 8.563}, "sites": [["Mg", "1a", 0, 0, 0], ["Mg", "1c", 0.5, 0.5, 0], ["Mg", "2e", 0, 0.5, 0.5], ["Mg", "2f", 0, 0.5, 0], ["Mg", "8r", 0.2486, 0.2486, 0.2639], ["Ag", "1b", 0, 0, 0.5], ["Al", "1d", 0.5, 0.5, 0.5]], "relaxed_in": "r²SCAN", "starting_structure": "a calculated one from the Alexandria database"}, "ground_state": {"method": "r²SCAN", "program": "our DFT code", "energy_above_hull_meV_per_atom": 36, "magnetic_order": "none"}, "run_times": {"this_property": ["Our DFT code, r²SCAN single point with Bader charges (16 atoms, 640 k-points): 22 s on 16 vCPUs (AMD EPYC)."]}}